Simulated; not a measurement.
{"formula": "MnCrO3", "space_group": "P-1", "property": "band gap and magnetic moments under pressure", "method": {"name": "r²SCAN+U (U = 1.7 eV on Mn and 1 eV on Cr), from cells of slightly less and more volume with the shape and atoms relaxed, at 0 K", "program": "dft", "known_error": "In our tests of r²SCAN on nine mostly stiff crystals without moments, the gap's dE/d ln V was on average 1.0 eV from the measured one and its dE/dP 7 meV per GPa, though a soft crystal's error per GPa can be many times that, and those tests say nothing of a magnet's slopes."}, "notes": ["The remaining notes are on the crystal's structure and ground state.", "In our tests on oxides, the gap in r²SCAN with a U missed measured ones by 0.5 eV on average, and was about as often too wide as too narrow.", "r²SCAN+U can choose the wrong magnetic order, or give one to a crystal that really has none.", "With a U, an order of the d orbitals can distort a crystal far more than it really does."], "caution": "Some of these results are doubtful; see the notes after them.", "values": {"gap_slope_with_pressure_meV_per_GPa": -2.7, "gap_slope_with_log_volume_eV": 0.55, "least_direct_gap_slope_with_log_volume_eV": 0.36, "log_moment_slope_with_log_volume": 0.28, "hydrostatic_bulk_modulus_GPa": 199}, "structure": {"cell": {"a": 4.888, "b": 5.025, "c": 5.281, "alpha": 63.41, "beta": 89.2, "gamma": 62.83}, "sites": [["Mn", "2i", 0.1437, 0.2141, 0.4435], ["Cr", "2i", 0.3473, 0.8063, 0.037], ["O", "2i", 0.0512, 0.0017, 0.2532], ["O", "2i", 0.2695, 0.282, 0.7515], ["O", "2i", 0.4193, 0.3362, 0.2302]], "relaxed_in": "r²SCAN+U (U = 1.7 eV on Mn and 1 eV on Cr)", "starting_structure": "a calculated one from the Open Quantum Materials Database"}, "ground_state": {"method": "r²SCAN+U", "program": "dft", "energy_above_hull_meV_per_atom": 41, "band_gap_eV": 1.28, "magnetic_order": "antiferromagnetic", "kind_of_order_is_decided_in_this_method": false}, "notes_on_the_results": {"notes": ["With 2% less and more volume (steps of 0.02 in ln V), and the shape and atoms relaxed, in the same magnetic order, the pressure changes by +4.17 and −3.77 GPa, which is a bulk modulus of 199 GPa. Each 1% of volume changes a by 0.27%, b by 0.32% and c by 0.26%, and the angles too.", "The r²SCAN+U gap changes by −12 meV when squeezed and by +10 meV when stretched, so dE/d ln V is 0.55 eV and dE/dP is −2.7 meV per GPa.", "The least direct gap changes by −9 meV when squeezed and by +6 meV when stretched, so its dE/d ln V is 0.36 eV and its dE/dP is −1.8 meV per GPa.", "The integral of the spin density's size, which is 1.41 μB per atom, changes by −0.57% when squeezed and by +0.56% when stretched, so d ln m/d ln V is 0.28.", "A slope of under 1 eV in the volume is within the method's error, so even its sign is unsure.", "The remaining notes are on the crystal's structure and ground state.", "The crystal's relaxation began in space group R-3 with 10 atoms in the primitive cell, and didn't keep that symmetry.", "The magnetic order is undecided, since the states that were compared may fill their orbitals differently.", "Against the structure on which the magnetic orders were first compared, the lowest one's relaxation strains the crystal by up to 6.0% and shifts atoms by up to 0.13 Å."]}, "run_times": {"this_property": ["r²SCAN+U relaxation in a fixed cell, 9 runs (20 atoms, 192 k-points, spin-polarised): from 69 s (2 steps) to 2.1 min (5 steps) on 16 vCPUs (AMD EPYC), summing to 15 min.", "r²SCAN+U single point, 3 runs (10 atoms, spin-polarised): from 14 s (392 k-points) to 26 s (432 k-points) on 16 vCPUs (AMD EPYC), summing to 65 s.", "r²SCAN+U single point with band energies, 3 runs (10 atoms, spin-polarised): from 26 s (432 k-points, bands at 156 k-points) to 28 s (392 k-points, bands at 127 k-points) on 16 vCPUs (AMD EPYC), summing to 81 s.", "Together these used 4.7 vCPU-hours."]}}